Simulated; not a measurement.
{"formula": "Zn2V3O8", "space_group": "P6_3mc", "property": "band gap and magnetic moments under pressure", "method": {"name": "r²SCAN+U (U = 1 eV on V), from cells of slightly less and more volume with the shape and atoms relaxed, at 0 K", "program": "dft", "known_error": "In our tests of r²SCAN on nine mostly stiff crystals without moments, the gap's dE/d ln V was on average 1.0 eV from the measured one and its dE/dP 7 meV per GPa, though a soft crystal's error per GPa can be many times that, and those tests say nothing of a magnet's slopes."}, "notes": ["The remaining notes are on the crystal's structure and ground state.", "r²SCAN+U can choose the wrong magnetic order, or give one to a crystal that really has none.", "A U can give moments to a compound with one d electron that really has none, as it does the metal SrVO₃, and VO₂, whose ions really pair."], "caution": "The crystal's structure or ground state is in some doubt; see the notes after the results.", "values": {"gap_slope_with_pressure_meV_per_GPa": -6.6, "gap_slope_with_log_volume_eV": 1.06, "least_direct_gap_slope_with_log_volume_eV": 1.29, "log_moment_slope_with_log_volume": 0.25, "hydrostatic_bulk_modulus_GPa": 160}, "structure": {"cell": {"a": 5.806, "c": 9.385}, "sites": [["Zn", "2b", "1/3", "2/3", 0], ["Zn", "2b", "1/3", "2/3", 0.3998], ["V", "6c", 0.161, 0.839, 0.6813], ["O", "2a", 0, 0, 0.0689], ["O", "2b", "1/3", "2/3", 0.791], ["O", "6c", 0.1632, 0.8368, 0.2792], ["O", "6c", 0.4832, 0.5168, 0.5624]], "relaxed_in": "r²SCAN+U (U = 1 eV on V)", "starting_structure": "a calculated one from the Materials Project"}, "ground_state": {"method": "r²SCAN+U", "program": "dft", "energy_above_hull_meV_per_atom": 35, "band_gap_eV": 0.87, "magnetic_order": "ferromagnetic", "kind_of_order_is_decided_in_this_method": false}, "notes_on_the_results": {"notes": ["With 2% less and more volume (steps of 0.02 in ln V), and the shape and atoms relaxed, in the same magnetic order, the pressure changes by +3.32 and −3.07 GPa, which is a bulk modulus of 160 GPa. Each 1% of volume changes a by 0.24% and c by 0.52%.", "The r²SCAN+U gap changes by −24 meV when squeezed and by +19 meV when stretched, so dE/d ln V is 1.06 eV and dE/dP is −6.6 meV per GPa.", "The least direct gap changes by −29 meV when squeezed and by +23 meV when stretched, so its dE/d ln V is 1.29 eV and its dE/dP is −8.1 meV per GPa.", "The integral of the spin density's size, which is 0.27 μB per atom, changes by −0.45% when squeezed and by +0.54% when stretched, so d ln m/d ln V is 0.25. The net moment doesn't change.", "The remaining notes are on the crystal's structure and ground state.", "Another structure of this formula, one from the Materials Project in space group P31c, lies 7 meV per atom below the crystal.", "The magnetic order is undecided, since the lowest states are too close to rank with confidence."]}, "run_times": {"this_property": ["r²SCAN+U relaxation in a fixed cell, 5 runs (26 atoms, 196 k-points, spin-polarised): from 34 s (2 steps) to 61 s (4 steps) on 16 vCPUs (AMD EPYC), summing to 4.0 min.", "r²SCAN+U single point with band energies, 3 runs (26 atoms, 196 k-points, spin-polarised): from 33 s to 40 s (both of those: bands at 38 k-points) on 16 vCPUs (AMD EPYC), summing to 1.8 min.", "Together these used 93 vCPU-minutes."]}}